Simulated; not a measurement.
{"what": "The passage of one Ca atom through monolayer GaSe with one Se vacancy in the upper face.", "series": ["Metals through monolayer GaSe with one Se vacancy in the upper face (the metal changes)", "Ca through openings in monolayer GaSe (the opening changes)", "Ca through sheets with one chalcogen vacancy in the upper face (the sheet changes)"], "method": "Plane-wave PAW DFT in our DFT code, with a smooth cutoff about 450 eV, Gaussian smearing of 0.01 eV, a dipole correction and a search for lower electronic states at each minimum and top. Structures, and every value that names no other method, are from r²SCAN+rVV10 on Γ alone, at its own lattice constant. The values of HSE06+rVV10, rev-vdW-DF2, RPBE are single points at those structures, and not their own minima or saddles. HSE06's rVV10 has our DFT code's own fitted damping. RPBE has no dispersion. Each value under energies includes the change that r²SCAN+rVV10 gave on a Γ-centred 3×3 k-mesh. The periodic cell is neutral, with one guest, and the sheet free-standing, with no substrate, metal film or field. Energies are static, with no zero-point or thermal terms, and with collinear spin and no spin–orbit coupling.", "search": "The learned potential PET-MAD-S 1.6 proposed the structures: it dropped the atom on up to ten spots of each face (or of one, where they're alike) and put it at 16 random places in the sheet, all within 2.8 Å of the defect's middle, and relaxed 8 ways through, of which 1 had its minima relaxed in DFT. The minima and tops given here were then relaxed in r²SCAN+rVV10, with every atom free and the cell fixed, the tops by a climbing elastic band. The atom was also dropped into the widest channel in r²SCAN+rVV10 itself. The path is the lowest over all those hops, which may be joined through copies by symmetry. Hops that looked far lower than the highest weren't climbed. No path was tried on which the atom stays behind in place of one of the sheet's, so a lower route may exist.", "lab_check": "The barriers are unchecked, as we found no measured one for a metal's passage through a known opening. Against related measurements, mostly on supported sheets or bulk crystals, r²SCAN+rVV10 missed two of our marks. Taking a top under the free atom's energy plus 0.3 eV as passable, it gave 4 of 5 reported outcomes (3 of them inferred with DFT's help), but not the only one that was blocked, Au at bilayer silica. For K on graphene it gave a binding 46% (0.46 eV) stronger, and a height just over 7% lower, than those on graphite, against marks of 25% and 7%. It met our marks on 6 bond lengths in graphene's holes (1.2% off on average; 4 are EXAFS fits of N-doped carbon powders) and on adatoms' sites and magnetism (5 of 6 right, but not Co's site).", "known_errors": "The search can miss a lower path or minimum. A second one, with other random starts and twice the effort, moved 5 of 58 random cases' barriers by over 0.1 eV: one down by 0.4 eV (53%), and four up by 8 to 14%. Another learned potential led DFT to a barrier over 0.1 eV lower in 2 of 27 (by 4 to 5%), and to such a deeper minimum in 1 of 28 (by 7% of its binding). Cells about twice as large moved 10 barriers by 0.05 eV on average (1.5% of their mean, but 45% of the smallest), and their binding energies by up to 7%, though the cases that depend most on the k-mesh weren't among them. In 4 cases VASP, on the same structures, differed by up to 0.02 eV in the barrier (at most 8%) and up to 0.13 eV in the binding energy (29% of that one).", "definitions": "A minimum counts if the guest has pulled none of the sheet's atoms from its place and lies within 3.6 Å of the defect's axis, or else only where no other was found. A landing is the lowest such one that an atom dropped from that side relaxed into, which can lie within the sheet, or at which the proposed paths stopped at over 2.9 Å from the middle on that side, if the way from there has the same top. A barrier is the path's top over that landing, so it leaves out the energy to get away again afterwards. The binding energy is the free atom's and the empty sheet's, less that of the deepest minimum that counts, which needn't lie on the path. A height is over the sheet's middle plane, as that lies about the atom. The solid metal is fcc Ca. An atom is out of its place if it has lost over half of its bonds or, except at a landing, if the guest has taken its site. Such exchanges weren't searched for, and can lie much deeper.", "empty_sheet": {"cell": "Ga32Se31", "unstrained_lattice_constant_A": 3.751, "faces_are_alike": false, "widest_straight_channel_radius_to_the_nuclei_A": 2.03, "cell_moment_muB": {"r²SCAN+rVV10": 0.0, "HSE06+rVV10": 0.0, "rev-vdW-DF2": 0.0, "RPBE": 0.0}, "highest_filled_and_lowest_empty_level_from_the_upper_vacuum_eV": {"r²SCAN+rVV10": [-5.81, -3.96], "HSE06+rVV10": [-6.02, -3.8]}, "about": "This is the lowest form that was found from starts near the plain cut. One whose atoms have hopped to other sites could be lower.", "largest_move_as_the_opening_relaxed_A": 0.32}, "free_atom_moment_muB": {"r²SCAN+rVV10": 0.0, "HSE06+rVV10": 0.0, "rev-vdW-DF2": 0.0, "RPBE": 0.0}, "outcome": "On the way from below the atom meets a trap, out of which it has to climb about 1.7 eV in r²SCAN+rVV10, more than the barrier from that side.", "energies": {"barrier_from_above_eV": {"r²SCAN+rVV10": 1.33, "HSE06+rVV10": 1.19, "rev-vdW-DF2": 0.82, "RPBE": 1.07}, "barrier_from_below_eV": {"r²SCAN+rVV10": 0.98, "HSE06+rVV10": 0.85, "rev-vdW-DF2": 0.67, "RPBE": 0.8}, "binding_energy_eV": {"r²SCAN+rVV10": 3.12, "HSE06+rVV10": 2.79, "rev-vdW-DF2": 2.55, "RPBE": 2.11}, "top_over_the_free_atom_eV": {"r²SCAN+rVV10": -1.79, "HSE06+rVV10": -1.6, "rev-vdW-DF2": -1.73, "RPBE": -1.04}, "deepest_minimum_over_the_solid_metal_eV": {"r²SCAN+rVV10": -0.88}, "top_over_the_solid_metal_eV": {"r²SCAN+rVV10": 0.45}, "deepest_minimum_over_an_adatom_on_the_perfect_sheet_eV": {"r²SCAN+rVV10": -1.32, "HSE06+rVV10": -1.3, "rev-vdW-DF2": -1.04, "RPBE": -1.08}, "top_over_an_adatom_on_the_perfect_sheet_eV": {"r²SCAN+rVV10": 0.01, "HSE06+rVV10": -0.11, "rev-vdW-DF2": -0.22, "RPBE": 0.0}}, "agreement": {"barrier_from_above": "The 4 functionals span 0.51 eV (38% of r²SCAN+rVV10's value), and agree on the sign.", "binding_energy": "The 4 functionals span 1.01 eV (32% of r²SCAN+rVV10's value), and agree on the sign.", "top_over_the_free_atom": "The 4 functionals span 0.75 eV (42% of r²SCAN+rVV10's value), and agree on the sign."}, "rates": {"about": "log₁₀ of the passages a second of an atom at the upper landing, by Arrhenius's law with an assumed, and not calculated, attempt frequency of 10¹³ per second. It leaves out getting away on the far side, and the atom's leaving by easier ways.", "at_100_C": {"r²SCAN+rVV10": -5.0, "HSE06+rVV10": -3.1, "rev-vdW-DF2": 1.9, "RPBE": -1.5, "spread_in_decades": 6.9}, "at_400_C": {"r²SCAN+rVV10": 3.0, "HSE06+rVV10": 4.1, "rev-vdW-DF2": 6.9, "RPBE": 5.0, "spread_in_decades": 3.8}}, "landing_from_above": {"height_A": 3.46, "nearest_neighbours_A": {"Se": [2.69, 3.12, 3.12], "Ga": [2.9, 3.17]}, "guest_hirshfeld_moment_muB": 0.0, "guest_bader_charge_e": 1.47, "sheet_bonds_opened": ["Ga–Se from 2.50 to 4.29 Å"], "sheet_bonds_made": ["Ga–Ga from 3.21 to 2.62 Å", "Ga–Ga from 3.21 to 2.45 Å"], "largest_move_of_a_sheet_atom_A": 1.07, "cell_moment_muB": {"r²SCAN+rVV10": 0.0, "HSE06+rVV10": 0.0, "rev-vdW-DF2": 0.0, "RPBE": 0.0}, "highest_filled_and_lowest_empty_level_from_the_upper_vacuum_eV": {"r²SCAN+rVV10": [-4.57, -3.12], "HSE06+rVV10": [-4.8, -3.06]}}, "landing_from_below": {"height_A": -4.0, "nearest_neighbours_A": {"Se": [2.7, 2.73, 2.73]}, "guest_hirshfeld_moment_muB": 0.0, "guest_bader_charge_e": 1.48, "sheet_bonds_opened": ["Ga–Se from 2.50 to 3.22 Å"], "sheet_bonds_made": ["Ga–Ga from 3.21 to 2.49 Å", "Ga–Ga from 3.21 to 2.54 Å"], "largest_move_of_a_sheet_atom_A": 0.82, "cell_moment_muB": {"r²SCAN+rVV10": 0.0, "HSE06+rVV10": 0.0, "rev-vdW-DF2": 0.0, "RPBE": 0.0}, "highest_filled_and_lowest_empty_level_from_the_upper_vacuum_eV": {"r²SCAN+rVV10": [-5.18, -3.77], "HSE06+rVV10": [-5.38, -3.92]}}, "top_of_the_path": {"height_A": -0.17, "nearest_neighbours_A": {"Ga": [2.82, 2.9, 2.9, 2.91, 2.97], "Se": [2.86, 2.96, 2.97]}, "guest_hirshfeld_moment_muB": 0.0, "guest_bader_charge_e": 1.38, "sheet_bonds_opened": ["Ga–Se from 2.46 to 3.23 Å", "Ga–Ga from 2.46 to 3.87 Å", "Ga–Se from 2.46 to 3.84 Å"], "largest_move_of_a_sheet_atom_A": 2.13, "cell_moment_muB": {"r²SCAN+rVV10": 0.0, "HSE06+rVV10": 0.0, "rev-vdW-DF2": 0.0, "RPBE": 0.0}, "highest_filled_and_lowest_empty_level_from_the_upper_vacuum_eV": {"r²SCAN+rVV10": [-5.46, -3.84], "HSE06+rVV10": [-5.65, -3.7]}, "energy_of_bending_the_sheet_alone_eV": 4.52}, "lower_minimum_with_an_atom_of_the_sheet_out_of_its_place": {"under_the_deepest_that_counts_eV": 0.39, "height_A": -0.38, "from_the_axis_A": 2.79, "nearest_neighbours_A": {"Se": [2.84, 2.84, 2.84, 2.99, 2.99]}, "sheet_bonds_opened": ["Ga–Se from 2.46 to 4.88 Å", "Ga–Se from 2.50 to 3.87 Å", "Ga–Se from 2.50 to 3.87 Å", "Ga–Se from 2.46 to 6.28 Å", "Ga–Se from 2.46 to 6.28 Å"], "sheet_bonds_made": ["Ga–Ga from 3.21 to 2.40 Å", "Ga–Se from 4.18 to 2.57 Å", "Ga–Ga from 3.21 to 2.40 Å"]}, "path": {"about": "From above to below, in r²SCAN+rVV10, without the finer mesh. Energies count from the landing from above, and the images' include the smearing's entropy.", "steps": [{"minimum_eV": 0.0, "height_A": 3.46, "nearest_neighbours_A": {"Se": [2.69, 3.12, 3.12], "Ga": [2.9, 3.17]}}, {"hop": "climbed", "top_eV": 0.36, "images_height_A": [3.46, 3.56, 3.61, 3.49, 3.41], "images_eV": [0.0, 0.11, 0.31, 0.36, 0.2], "images_cell_moment_muB": [0, 0, 0, 0, 0]}, {"minimum_eV": 0.2, "height_A": 3.41, "nearest_neighbours_A": {"Se": [2.83, 2.83], "Ga": [2.98, 2.99, 3.16]}}, {"hop": "climbed", "top_eV": 1.04, "images_height_A": [3.41, 3.58, 3.46, 3.14, 2.38, 1.94, 1.04, 0.3, 0.02], "images_eV": [0.2, 0.3, 0.01, 0.5, 0.68, 0.63, 0.93, 1.04, 0.94], "images_cell_moment_muB": [0, 0, 0, 0, 0, 0, 0, 0, 0], "its_dips_relaxed": [{"minimum_eV": 0.0, "height_A": 3.46, "nearest_neighbours_A": {"Se": [2.69, 3.12, 3.12], "Ga": [2.9, 3.17]}}]}, {"minimum_eV": 0.94, "height_A": 0.02, "nearest_neighbours_A": {"Ga": [2.77, 2.78, 2.82, 2.83, 2.83, 2.85], "Se": [3.0, 3.0, 3.04]}}, {"hop": "climbed", "top_eV": 1.27, "images_height_A": [0.02, -0.04, -0.17, -0.68, -0.74, -0.62, -0.35, -0.49, -0.38], "images_eV": [0.94, 1.22, 1.27, 0.82, 0.67, 0.31, -0.08, -0.07, -0.39], "images_cell_moment_muB": [0, 0, 0, 0, 0, 0, 0, 0, 0]}, {"minimum_eV": -0.39, "height_A": -0.38, "nearest_neighbours_A": {"Se": [2.84, 2.84, 2.84, 2.99, 2.99]}}, {"hop": "not climbed, as it looked far lower than the highest"}, {"minimum_eV": -0.39, "height_A": -0.98, "nearest_neighbours_A": {"Se": [2.77, 2.77, 2.87], "Ga": [2.97, 3.06, 3.14, 3.14]}}, {"hop": "climbed", "top_eV": -0.13, "images_height_A": [-0.98, -1.19, -1.43, -1.77, -2.07, -2.5, -2.81, -3.19, -3.41], "images_eV": [-0.39, -0.37, -0.33, -0.25, -0.18, -0.13, -0.17, -0.26, -0.3], "images_cell_moment_muB": [0, 0, 0, 0, 0, 0, 0, 0, 0]}, {"minimum_eV": -0.3, "height_A": -3.41, "nearest_neighbours_A": {"Se": [2.71, 2.73, 2.78]}}, {"hop": "climbed", "top_eV": 0.35, "images_height_A": [-3.41, -2.75, -1.76, -1.02, -1.11, -1.3, -1.31, -1.38, -1.37], "images_eV": [-0.3, -0.15, -0.25, -0.39, -0.2, -0.11, 0.21, 0.35, 0.01], "images_cell_moment_muB": [0, 0, 0, 0, 0, 0, 0, 0, 0], "its_dips_relaxed": [{"minimum_eV": -0.39, "height_A": -0.98, "nearest_neighbours_A": {"Se": [2.77, 2.77, 2.87], "Ga": [2.96, 3.05, 3.14, 3.14]}}]}, {"minimum_eV": 0.01, "height_A": -1.37, "nearest_neighbours_A": {"Se": [2.71, 2.71, 2.72], "Ga": [3.04]}}, {"hop": "climbed", "top_eV": 0.93, "images_height_A": [-1.37, -2.67, -1.44, -1.95, -1.93, -3.37, -4.0, -4.22, -4.26], "images_eV": [0.01, 0.09, 0.01, 0.62, 0.62, 0.93, 0.6, 0.73, 0.51], "images_cell_moment_muB": [0, 0, 0, 0, 0, 0, 0, 0, 0], "its_dips_relaxed": [{"minimum_eV": 0.01, "height_A": -1.38, "nearest_neighbours_A": {"Se": [2.71, 2.71, 2.72], "Ga": [3.04]}}, {"minimum_eV": 0.6, "height_A": -4.02, "nearest_neighbours_A": {"Se": [2.68, 2.75, 2.75]}}]}, {"minimum_eV": 0.51, "height_A": -4.26, "nearest_neighbours_A": {"Se": [2.73, 2.77, 2.78], "Ga": [3.14]}}, {"hop": "climbed", "top_eV": 0.8, "images_height_A": [-4.26, -4.29, -4.2, -4.14, -3.97, -4.0], "images_eV": [0.51, 0.69, 0.8, 0.45, 0.34, 0.61], "images_cell_moment_muB": [0, 0, 0, 0, 0, 0], "its_dips_relaxed": [{"minimum_eV": 0.31, "height_A": -3.98, "nearest_neighbours_A": {"Se": [2.7, 2.74, 2.74]}}]}, {"minimum_eV": 0.61, "height_A": -4.0, "nearest_neighbours_A": {"Se": [2.72, 2.74, 2.74]}}, {"hop": "climbed", "top_eV": 0.66, "images_height_A": [-4.0, -3.98, -4.01, -4.0, -4.0], "images_eV": [0.61, 0.31, 0.66, 0.46, 0.43], "images_cell_moment_muB": [0, 0, 0, 0, 0], "its_dips_relaxed": [{"minimum_eV": 0.31, "height_A": -3.98, "nearest_neighbours_A": {"Se": [2.7, 2.74, 2.74]}}]}, {"minimum_eV": 0.43, "height_A": -4.0, "nearest_neighbours_A": {"Se": [2.7, 2.73, 2.73]}}], "crosses_this_far_from_the_axis_A": 2.0}, "structures": {"about": "Cartesian positions in Å, from r²SCAN+rVV10, of the guest and of 24 of the sheet's atoms about its way.", "cell": [[15.003, 0.0, 0.0], [-7.501, 12.993, 0.0], [0.0, 0.0, 19.0]], "empty": ["Ga -1.61 0.93 1.16", "Ga -1.81 1.04 -1.29", "Se 0.00 0.00 -2.59", "Se -1.82 3.13 2.33", "Se -1.87 3.25 -2.37", "Ga 0.00 -1.85 1.16", "Ga 0.00 -2.09 -1.29", "Se 1.80 -3.14 2.33", "Se 1.88 -3.25 -2.37", "Ga 1.61 0.93 1.16", "Ga 1.81 1.04 -1.29", "Se 3.62 0.01 2.33", "Se 3.75 -0.01 -2.37", "Se 1.82 3.13 2.33", "Se 1.87 3.25 -2.37", "Ga 3.75 -2.16 1.22", "Ga 3.76 -2.17 -1.21", "Se -3.62 0.01 2.33", "Se -3.75 -0.01 -2.37", "Ga -1.85 -5.37 1.24", "Ga -3.75 -2.16 1.22", "Ga -3.76 -2.17 -1.21", "Se -1.80 -3.14 2.33", "Se -1.88 -3.25 -2.37"], "landing_from_above": ["Ca -0.94 -1.37 3.39", "Ga -1.68 0.70 1.10", "Ga -1.76 1.07 -1.34", "Se 0.08 0.17 -2.70", "Se -1.81 2.99 2.26", "Se -1.90 3.29 -2.40", "Ga 0.38 -0.90 0.85", "Ga 0.07 -1.90 -1.32", "Se 1.54 -2.89 2.28", "Se 1.86 -3.20 -2.38", "Ga 2.01 0.93 0.89", "Ga 2.03 1.24 -1.52", "Se 3.83 0.06 2.30", "Se 3.90 -0.03 -2.54", "Se 1.82 3.01 2.24", "Se 1.92 3.43 -2.63", "Ga 3.66 -2.11 1.22", "Ga 3.73 -2.12 -1.24", "Se -3.65 -0.12 2.46", "Se -3.72 -0.08 -2.32", "Ga -1.95 -5.52 1.37", "Ga -3.85 -2.34 1.38", "Ga -3.73 -2.20 -1.07", "Se -2.33 -3.60 2.80", "Se -1.83 -3.21 -2.22"], "landing_from_below": ["Ca -1.97 -1.21 -4.02", "Ga -1.59 1.28 1.15", "Ga -1.99 1.22 -1.28", "Se -0.10 0.00 -2.50", "Se -1.94 3.37 2.39", "Se -1.89 3.35 -2.55", "Ga 0.36 -1.81 1.34", "Ga 0.09 -2.17 -1.13", "Se 1.98 -3.29 2.44", "Se 1.92 -3.23 -2.44", "Ga 0.83 0.69 1.23", "Ga 1.80 1.05 -1.00", "Se 3.74 -0.03 2.39", "Se 3.68 0.01 -2.23", "Se 1.75 3.02 2.31", "Se 1.84 3.17 -2.29", "Ga 3.84 -2.14 1.30", "Ga 3.77 -2.20 -1.14", "Se -3.52 0.09 2.27", "Se -3.89 -0.02 -2.49", "Ga -1.83 -5.37 1.27", "Ga -3.61 -2.09 1.23", "Ga -3.81 -2.18 -1.19", "Se -1.68 -3.12 2.27", "Se -1.89 -3.34 -2.31"], "top_of_the_path": ["Ca -1.46 -1.32 -0.19", "Ga -1.37 1.26 1.16", "Ga -1.77 1.31 -1.36", "Se -0.06 -0.02 -2.46", "Se -1.84 3.29 2.39", "Se -1.89 3.39 -2.55", "Ga 0.05 -1.61 3.27", "Ga 1.24 -2.11 -0.37", "Se 1.94 -3.37 2.40", "Se 1.94 -3.33 -2.43", "Ga 1.44 1.05 1.11", "Ga 1.75 1.09 -1.33", "Se 3.48 0.02 2.27", "Se 3.71 -0.01 -2.41", "Se 1.80 3.23 2.32", "Se 1.85 3.28 -2.45", "Ga 3.68 -2.16 1.21", "Ga 3.82 -2.19 -1.31", "Se -3.51 0.00 2.12", "Se -3.71 -0.03 -2.29", "Ga -1.87 -5.50 1.15", "Ga -3.92 -2.25 1.18", "Ga -3.93 -2.34 -1.32", "Se -1.83 -3.21 2.06", "Se -1.90 -3.26 -2.26"]}, "run_times": ["relaxation with r²SCAN+rVV10 in our DFT code (4 atoms): 10 s on 8 vCPUs (AMD EPYC).", "starting structures, relaxed by the learned potential PET-MAD-S 1.6 (63 atoms): 33 s on 4 vCPUs (AMD EPYC).", "r²SCAN+rVV10 relaxations in our DFT code, with searches for lower electronic states, 32 runs (63 to 64 atoms): 45 to 708 s each on 16 vCPUs (AMD EPYC, AMD EPYC 9755, Intel Xeon).", "a search for resting places and paths, by the learned potential PET-MAD-S 1.6 (64 atoms): 1,290 s on 8 vCPUs (AMD EPYC).", "r²SCAN+rVV10 climbing elastic band in our DFT code, with a search for lower electronic states at its top, 8 runs (64 atoms): 268 to 934 s each on 16 vCPUs (AMD EPYC, AMD EPYC 9755, Intel Xeon).", "single points in our DFT code, with searches for lower electronic states, by r²SCAN+rVV10, rev-vdW-DF2, RPBE, 5 runs (1 to 64 atoms): 50 to 441 s each on 16 vCPUs (AMD EPYC, AMD EPYC 9755, Intel Xeon).", "HSE06+rVV10 single point in our DFT code, started from r²SCAN+rVV10's, with searches for lower electronic states, 4 runs (1 to 64 atoms): 21 to 25 s each on one H100.", "single points in our DFT code, with searches for lower electronic states, by r²SCAN+rVV10 (63 atoms): 208 s on 16 vCPUs (AMD EPYC).", "HSE06+rVV10 single point in our DFT code, started from r²SCAN+rVV10's, with searches for lower electronic states (63 atoms): 31 s on one H200.", "r²SCAN+rVV10 relaxation of the solid metal in our DFT code (1 atoms): 23 s on 8 vCPUs (AMD EPYC)."]}